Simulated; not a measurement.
{"conductor": "TaN (rock salt)", "space_group": "Fm-3m (225)", "shape": "a free-standing (100) film", "atoms_in_the_bare_cut's_repeat": "Ta10N10", "nominal_thickness_nm_at_r²SCAN's_lattice": 2.2, "series": ["The (100) films of TaN (rock salt)"], "about": "The ballistic conductance counts the channels that are open along the current, with the atoms at rest. It's the most that this perfect periodic structure could pass, with ideal contacts, and isn't a resistivity: a real line conducts far less once it's longer than a mean free path, and roughness can scatter its surface's states most.", "method": "Plane-wave PAW DFT in VASP, in r²SCAN, PBEsol, RPBE and PBEsol+SOC, at 450 eV, with the datasets N and Ta_pv, about 15 Å of vacuum and no dipole correction. The structure is r²SCAN's, and in PBEsol and RPBE it's scaled evenly to that method's own bulk volume, without being relaxed again. PBEsol+SOC adds spin–orbit coupling to PBEsol's converged potential, without further self-consistency. The self-consistent run, which gives the work function, has a Gaussian smearing of 0.06 eV, and k-points that span 60 Å or more. In its fixed potential we took the bands and their slopes at 1434 k-points in r²SCAN, on a mesh that is 2 times as fine near the Fermi level. Our own script then continued each level linearly across its cell of that mesh, found the chemical potential at 300 K, and averaged the number of open channels over the electrons' energies. The bulk's values are calculated likewise, along the same direction. The nominal thickness is that of a layer that holds the conductor's atoms at the bulk's mean volume for an atom. The excess energy is at 0 K, over as much of the bulk crystal as its atoms make. 1 fΩ m² is 10⁻¹⁵ Ω m², and one quantum is 77.5 µS.", "structure_found_by": "It's a flat cut through the crystal. It keeps r²SCAN's bulk lattice along its plane, in the shortest repeat. PBEsol relaxed all its atoms, both as cut and from a shaken start with no symmetry. The shaken one ended 0.058 eV lower, and r²SCAN then relaxed that. Longer repeats and other packings weren't searched, so it needn't be the lowest form, and a real film might reconstruct or break up. r²SCAN's relaxation has 0.1 eV of smearing, and k-points that span 40 Å or more. With those it also tried a start with parallel moments and one with mixed signs. No moment of 0.1 μB stayed that lowers the cell by 3 meV, so the final runs start with no spin.", "tests": "Our sums gave free electrons' exact conductance within 1% in one, two and three dimensions, but they can miscount at a node or a small gap, usually upwards, unless the mesh there is very fine. Several metals' bulk conductances are within about 1% of those that a second code, our DFT code, gave by another method, and CoSi's and CuAl2's within 3%. A finer mesh moved most tested bulks' by at most about 1%. In seven films, of Cu, Ru, Mo, NiAl, MoP, CoSi and NbAs, a cutoff of 600 eV, 5 Å more vacuum, denser k-points or a finer mesh for the bands moved r²SCAN's conductance by at most 1.1%, its excess energy by 0.4% and its work function by 0.03 eV (0.7%). ", "lab_check": "The conductance hasn't been checked against measurements. The work functions missed our check, on 24 clean faces of ten elements, in films of 1.5 nm or more, against Derry, Kern and Worth's recommended values (as arXiv:1902.07811 quotes them). On average r²SCAN's were 0.28 eV (5.9%) off, PBEsol's 0.20 eV (4.2%) and RPBE's 0.41 eV (8.7%), mostly too low, where our mark was 5%. Their changes between faces were 38 to 43% off, against a mark of 35%, though about 89% had the right sign.", "doubts": ["Some of these results are doubtful; see the notes after them."], "results": {"r²SCAN": {"ballistic_conductance_along": {"[011]": {"in_quanta_of_2e2_over_h_per_nm_of_width": 31.9, "per_area_of_the_cross_section_per_fOhm_m2": 1.12, "the_bulk's_per_fOhm_m2": 1.65, "over_the_bulk's": 0.682, "quanta_with_the_chemical_potential_shifted_by_eV": {"-0.2": 32.2, "-0.1": 32.1, "+0.1": 30.8, "+0.2": 30.3}, "conductivity_over_the_bulk's_if_all_states_had_one_lifetime": 0.515}, "[001]": {"in_quanta_of_2e2_over_h_per_nm_of_width": 25.5, "per_area_of_the_cross_section_per_fOhm_m2": 0.898, "the_bulk's_per_fOhm_m2": 1.49, "over_the_bulk's": 0.604, "quanta_with_the_chemical_potential_shifted_by_eV": {"-0.2": 27.1, "-0.1": 26.2, "+0.1": 24.9, "+0.2": 25.5}, "conductivity_over_the_bulk's_if_all_states_had_one_lifetime": 0.444}}, "density_of_states_at_the_chemical_potential_per_eV_and_atom_of_the_conductor": 0.328, "the_bulk's_density_of_states": 0.388, "work_function_eV": 3.05, "excess_energy_eV_per_atom": -0.009, "excess_energy_per_nominal_surface_J_m2": -0.14}, "PBEsol": {"lengths_scaled_by": 0.9947, "ballistic_conductance_along": {"[011]": {"in_quanta_of_2e2_over_h_per_nm_of_width": 32.7, "per_area_of_the_cross_section_per_fOhm_m2": 1.16, "the_bulk's_per_fOhm_m2": 1.67, "over_the_bulk's": 0.695, "quanta_with_the_chemical_potential_shifted_by_eV": {"-0.2": 32.8, "-0.1": 32.9, "+0.1": 32.1, "+0.2": 31.3}, "conductivity_over_the_bulk's_if_all_states_had_one_lifetime": 0.52}, "[001]": {"in_quanta_of_2e2_over_h_per_nm_of_width": 27.2, "per_area_of_the_cross_section_per_fOhm_m2": 0.963, "the_bulk's_per_fOhm_m2": 1.5, "over_the_bulk's": 0.642, "quanta_with_the_chemical_potential_shifted_by_eV": {"-0.2": 27.5, "-0.1": 27.7, "+0.1": 26.3, "+0.2": 26.4}, "conductivity_over_the_bulk's_if_all_states_had_one_lifetime": 0.461}}, "density_of_states_at_the_chemical_potential_per_eV_and_atom_of_the_conductor": 0.345, "the_bulk's_density_of_states": 0.391, "work_function_eV": 3.24, "excess_energy_eV_per_atom": 0.045, "excess_energy_per_nominal_surface_J_m2": 0.76}, "RPBE": {"lengths_scaled_by": 1.0086, "ballistic_conductance_along": {"[011]": {"in_quanta_of_2e2_over_h_per_nm_of_width": 32.0, "per_area_of_the_cross_section_per_fOhm_m2": 1.12, "the_bulk's_per_fOhm_m2": 1.62, "over_the_bulk's": 0.692, "quanta_with_the_chemical_potential_shifted_by_eV": {"-0.2": 32.2, "-0.1": 32.4, "+0.1": 31.2, "+0.2": 30.7}, "conductivity_over_the_bulk's_if_all_states_had_one_lifetime": 0.524}, "[001]": {"in_quanta_of_2e2_over_h_per_nm_of_width": 26.4, "per_area_of_the_cross_section_per_fOhm_m2": 0.922, "the_bulk's_per_fOhm_m2": 1.45, "over_the_bulk's": 0.635, "quanta_with_the_chemical_potential_shifted_by_eV": {"-0.2": 27.1, "-0.1": 27.1, "+0.1": 25.5, "+0.2": 25.9}, "conductivity_over_the_bulk's_if_all_states_had_one_lifetime": 0.464}}, "density_of_states_at_the_chemical_potential_per_eV_and_atom_of_the_conductor": 0.361, "the_bulk's_density_of_states": 0.413, "work_function_eV": 2.99, "excess_energy_eV_per_atom": 0.003, "excess_energy_per_nominal_surface_J_m2": 0.04}, "PBEsol+SOC": {"lengths_scaled_by": 0.9947, "ballistic_conductance_along": {"[011]": {"in_quanta_of_2e2_over_h_per_nm_of_width": 32.1, "per_area_of_the_cross_section_per_fOhm_m2": 1.14, "the_bulk's_per_fOhm_m2": 1.58, "over_the_bulk's": 0.721, "quanta_with_the_chemical_potential_shifted_by_eV": {"-0.2": 32.0, "-0.1": 32.4, "+0.1": 31.6, "+0.2": 30.6}, "conductivity_over_the_bulk's_if_all_states_had_one_lifetime": 0.553}, "[001]": {"in_quanta_of_2e2_over_h_per_nm_of_width": 26.8, "per_area_of_the_cross_section_per_fOhm_m2": 0.95, "the_bulk's_per_fOhm_m2": 1.41, "over_the_bulk's": 0.673, "quanta_with_the_chemical_potential_shifted_by_eV": {"-0.2": 27.2, "-0.1": 27.5, "+0.1": 26.1, "+0.2": 26.0}, "conductivity_over_the_bulk's_if_all_states_had_one_lifetime": 0.489}}, "density_of_states_at_the_chemical_potential_per_eV_and_atom_of_the_conductor": 0.346, "the_bulk's_density_of_states": 0.39}}, "agreement_on_the_conductance_per_area": {"[011]": {"range_across_methods_as_percent_of_their_mean": 4, "it_is": "below the bulk's in every method"}, "[001]": {"range_across_methods_as_percent_of_their_mean": 7, "it_is": "below the bulk's in every method"}}, "inside_the_film": {"about": "In r²SCAN. The shares of the conductance along [011] weigh each state by its projections on the atoms' spheres, which favour d orbitals.", "layers": 10, "spacings_of_the_top_layers_in_the_bulk_and_here_A": [[2.2, 2.245], [2.2, 2.251], [2.2, 2.269]], "percent_of_the_conductance_by_layer_from_the_top": [["TaN", 10.9], ["TaN", 11.3], ["TaN", 9.5], ["TaN", 8.7], ["TaN", 9.6], ["TaN", 9.6], ["TaN", 8.7], ["TaN", 9.5], ["TaN", 11.4], ["TaN", 10.9]]}, "structure_in_r²SCAN": {"repeat_A": [[3.111, 0.0, 0.0], [0.0, 3.111, 0.0]], "currents'_directions": {"[011]": [1.0, 0.0, 0.0], "[001]": [0.707, 0.707, 0.0]}, "atoms_A": [["N", -0.207, -0.35, 7.068], ["Ta", 1.339, 1.196, 7.464], ["N", 1.443, 1.296, 9.629], ["Ta", -0.12, -0.265, 9.394], ["N", -0.165, -0.337, 11.598], ["Ta", 1.383, 1.204, 11.927], ["N", 1.576, 1.483, 14.187], ["Ta", 0.018, -0.055, 13.877], ["N", 0.01, -0.148, 16.093], ["Ta", 1.563, 1.384, 16.42], ["N", 1.54, 1.715, 18.705], ["Ta", -0.013, 0.183, 18.378], ["N", -0.025, 0.084, 20.61], ["Ta", 1.533, 1.622, 20.921], ["N", 1.715, 1.903, 23.199], ["Ta", 0.167, 0.362, 22.87], ["N", 0.107, 0.269, 25.168], ["Ta", 1.67, 1.831, 25.403], ["N", 1.758, 1.916, 27.728], ["Ta", 0.212, 0.37, 27.332]]}, "notes_on_the_results": {"doubts": ["In this crystal's thicker (100) films even the interior relaxes away from rock salt, by about 0.2 Å, to below the ideal crystal that is our reference. So on the whole the excess energy for each area keeps falling with thickness (in r²SCAN from 1.03 J/m² at 0.44 nm to −0.61 at 3.08 nm), and isn't a surface energy. Nor is the conductance over the bulk's only an effect of size."]}, "run_times": ["r²SCAN relaxation of a bulk crystal, in VASP, 2 runs (2 atoms): 19 to 34 s each on 16 vCPUs (AMD EPYC, Intel Xeon).", "r²SCAN bands of a bulk crystal, in VASP (2 atoms): 285 s on 16 vCPUs (Intel Xeon).", "PBEsol relaxation of a bulk crystal, in VASP, 2 runs (2 atoms): 20 to 42 s each on 16 vCPUs (AMD EPYC, Intel Xeon).", "PBEsol bands of a bulk crystal, in VASP (2 atoms): 101 s on 16 vCPUs (Intel Xeon).", "RPBE relaxation of a bulk crystal, in VASP, 2 runs (2 atoms): 15 to 23 s each on 16 vCPUs (AMD EPYC).", "RPBE bands of a bulk crystal, in VASP (2 atoms): 81 s on 16 vCPUs (AMD EPYC).", "PBEsol bands with spin–orbit coupling of a bulk crystal, in VASP (2 atoms): 402 s on 16 vCPUs (Intel Xeon).", "PBEsol relaxation of a film, in VASP, which ended unfinished (20 atoms): 4,069 s on 16 vCPUs (AMD EPYC).", "PBEsol relaxation of a film, in VASP, 2 runs (20 atoms): 778 to 933 s each on 16 vCPUs (AMD EPYC).", "r²SCAN relaxation of a film, in VASP (20 atoms): 18,511 s on 16 vCPUs (Intel Xeon).", "r²SCAN single point of a film, in VASP, 2 runs (20 atoms): 3,010 to 3,826 s each on 16 vCPUs (AMD EPYC, Intel Xeon).", "r²SCAN bands of a film, in VASP (20 atoms): 16,273 s on 16 vCPUs (Intel Xeon).", "r²SCAN single point of a bulk crystal, in VASP (2 atoms): 69 s on 16 vCPUs (AMD EPYC).", "PBEsol bands of a film, in VASP (20 atoms): 3,288 s on 16 vCPUs (AMD EPYC).", "PBEsol single point of a bulk crystal, in VASP (2 atoms): 17 s on 16 vCPUs (Intel Xeon).", "RPBE bands of a film, in VASP (20 atoms): 2,897 s on 16 vCPUs (AMD EPYC).", "RPBE single point of a bulk crystal, in VASP (2 atoms): 24 s on 16 vCPUs (Intel Xeon).", "PBEsol bands with spin–orbit coupling of a film, in VASP (20 atoms): 9,941 s on 16 vCPUs (AMD EPYC)."]}